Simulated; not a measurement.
{"formula": "La2MnO2Se2", "space_group": "Cmc2_1", "property": "lattice thermal conductivity", "of": {"temperature_K": 600}, "method": {"name": "the phonons' Boltzmann equation with three-phonon, four-phonon and isotope scattering but none by spins, and wave-like tunnelling between branches, on forces from r²SCAN", "program": "The DFT code, phono3py 4.13 and FourPhonon 1.3, with our own scripts for the force constants", "known_error": "In our tests near 300 K, some in PBEsol, crystals that were too anharmonic for this method or had imaginary modes came out at 0.3 to 4 times the measured value."}, "notes": ["The crystal is taken as perfectly ordered, and any mixing of its elements on one kind of site, as in a solid solution, would usually lower the conductivity, and greatly if their masses differ widely.", "The forces are those of the antiferromagnetic state that was calculated, at 0 K. Heat that the spins carry is left out, and so is their scattering of phonons. That scattering would lower the lattice's part, above all where the spins are disordered. In our test at 300 K, MnF₂, MnO and MnTe, and NiO and Fe₂O₃ with a U, came out at 0.7 to 1.4 times their measured conductivities, but Cr₂O₃ at 3.4 times.", "An element's sites are numbered in the order in which the structure lists them.", "Wavevectors q are in the reciprocal axes of the conventional cell.", "The remaining notes are on the crystal's structure and ground state.", "r²SCAN can choose the wrong magnetic order, or give one to a crystal that really has none."], "caution": "Some of these results are doubtful; see the notes after them.", "structure": {"cell": {"a": 4.017, "b": 16.494, "c": 17.57}, "sites": [["La", "4a", 0, 0.0742, 0], ["La", "4a", 0, 0.0768, 0.3275], ["La", "4a", 0, 0.2258, 0.8224], ["La", "4a", 0, 0.2334, 0.5036], ["Mn", "4a", 0, 0.3645, 0.6644], ["Mn", "4a", 0, 0.4132, 0.136], ["O", "4a", 0, 0.2083, 0.9587], ["O", "4a", 0, 0.2115, 0.3682], ["O", "4a", 0, 0.3684, 0.776], ["O", "4a", 0, 0.3709, 0.553], ["Se", "4a", 0, 0.003, 0.1656], ["Se", "4a", 0, 0.2634, 0.1645], ["Se", "4a", 0, 0.4177, 0.9885], ["Se", "4a", 0, 0.4242, 0.3515]], "relaxed_in": "r²SCAN", "starting_structure": "a calculated one from the Materials Project"}, "values": {"conductivity_W_per_m_K": null}, "ground_state": {"method": "r²SCAN", "program": "dft", "energy_above_hull_meV_per_atom": 18, "magnetic_order": "antiferromagnetic"}, "notes_on_the_results": {"notes": ["The conductivity isn't settled, since at 600 K the calculated widths of its phonons are on average 9.3% of their frequencies, and we trust this perturbation theory only up to 8%. Without four-phonon scattering, whose calculated rates are unsure once they are so high, the mean width would be 4.2%. The fitted force constants give no imaginary phonon.", "The solution itself came to 0.87 W/(m K), as a mean over directions. That and the figures below may be far off, and count as no values. In our tests, crystals that were too anharmonic mostly came out at 0.4 to 0.9 times their measured conductivities, but CuI at 4 times. The force constants were fitted to the forces in 70 randomly displaced supercells, with Born charges found by perturbation theory with PBEsol+U, on the crystal as relaxed in that, with a U of 3.9 eV on Mn.", "By direction, the solution came to 1.16 W/(m K) along a, 0.66 along b and 0.80 along c.", "The heat capacity is 1.94 MJ/(m³ K). In displacements as large as classical thermal motion's, the cubic forces are 23% of the harmonic ones. The strongest bonds set that figure, which says little of a loosely held atom. Over all the modes, most of which carry little heat, the phonons' widths are on average 9.3% of their frequencies, and would be 4.2% without four-phonon scattering. Four-phonon collisions make 28% of the scattering of those that carry the heat.", "Half of the heat is carried by phonons below 38 cm⁻¹, and nine tenths below 336, in a spectrum that reaches 544 and whose widest gap runs from 237 to 277. Half is carried by free paths of over 11 nm, in modes that hold 0.40% of the heat capacity. Half is carried by phonons that are faster than 2.3 km/s, and half by those that live longer than 4.2 ps. These medians follow whichever modes still carry the heat, so more scattering can raise them.", "By frequency, in steps of 50 cm⁻¹ from zero, the shares of the heat are 63, 12, 9, 3, 0, 1, 4 and 4%, with 4% above 400. By branch, counted from the lowest at each wavevector, the first 6 carry 13, 26, 13, 4, 9 and 1%, and the other 78 together 34%.", "These are the 8 modes with the largest shares of the heat on this mesh of 198 wavevectors, each with its number of equivalent wavevectors, its frequency, speed and lifetime, and their joint share: branch 2 at q = (0, 0, 1/3), ×2, 16 cm⁻¹, 2.4 km/s, 60 ps, 8.3%; branch 2 at q = (0, 1/3, 0), ×2, 17 cm⁻¹, 2.5 km/s, 33 ps, 5.0%; branch 3 at q = (1/11, 0, 0), ×2, 36 cm⁻¹, 4.6 km/s, 8.3 ps, 4.8%; branch 5 at q = (0, 1/3, 1/3), ×4, 40 cm⁻¹, 3.8 km/s, 6.9 ps, 4.2%; branch 3 at q = (0, 1/3, 0), ×2, 30 cm⁻¹, 4.2 km/s, 7.9 ps, 3.5%; branch 5 at q = (1/11, 0, 1/3), ×4, 42 cm⁻¹, 4.0 km/s, 4.3 ps, 3.1%; branch 2 at q = (1/11, 1/3, 1/3), ×8, 30 cm⁻¹, 2.3 km/s, 7.0 ps, 2.9%; branch 2 at q = (1/11, 1/3, 0), ×4, 25 cm⁻¹, 2.3 km/s, 10 ps, 2.5%. The modes nearest Γ also stand for the longer waves that the mesh misses, so their shares, and those of the lowest frequencies, depend on the mesh. The four-phonon rates are sampled at random, so the lifetime and share of a mode that is scattered mostly that way can be far off.", "It would be 38% higher without four-phonon scattering, the same with one isotope of each element, and the same by relaxation times, which treat every collision as resisting the flow. Tunnelling between modes gives 39% of it, or 0.34 W/(m K), which is left out of the shares of the heat above. Our own correction for the longest sound waves, which phono3py's mesh samples poorly, gives 12% of the conductivity. In grains of 100 nm, whose walls scatter every phonon, it is 0.77 W/(m K), or 89% as much. That includes 0.34 W/(m K) of tunnelling, which was calculated again with the walls' scattering added to the modes' widths. Of the heat in those grains, tunnelling aside, half is carried below 42 cm⁻¹ and nine tenths below 351, and the lowest three branches carry 44%. With tunnelling, the conductivity within such a grain is 1.09 W/(m K) along a, 0.56 along b and 0.67 along c. Tunnelling isn't calculated again for the mean values without four-phonon scattering and with one isotope of each element, but is held at 0.34 W/(m K).", "By the fitted force constants, the lowest optical mode at Γ is 38 cm⁻¹, moving the atoms mostly along b, with 69% of its kinetic energy on La (20% on La4 and 19% on La1) and 23% on Se; and the lowest mode of the waves that double the cell, at q = (0, 0, 1/2), is 22 cm⁻¹, moving the atoms mostly along a, with 55% of its kinetic energy on La (14% on La2 and 14% on La1) and 30% on Se. Under 40 cm⁻¹ the fit can be off by tens of cm⁻¹, and can hide a weak instability. A mode can be low because its atoms are heavy, so these shares needn't show which atom is held most loosely.", "At 600 K its phonons are strongly damped. Heat then also shifts their frequencies, which is left out, and can change the value by a third or more.", "A separate calculation of its harmonic spectrum, by frozen waves, found no imaginary mode at its own wavevectors.", "The remaining notes are on the crystal's structure and ground state.", "The crystal's relaxation began in space group Cc with 28 atoms in the primitive cell, and ended within 0.03 Å of the higher symmetry of space group Cmc2_1.", "The crystal lies 18 meV per atom above another structure of this formula, one built by analogy with a form of Ce₂MnO₂Se₂, in space group P-4m2.", "Without a U, the gap in r²SCAN of a compound with moments on an open d shell can be several times too narrow."]}, "run_times": {"this_property": ["Drawing of randomly displaced supercells: 3 s on 4 vCPUs (AMD EPYC).", "r²SCAN single point, 74 runs (spin-polarised): from 27 s (84 atoms, 4 k-points) to 6.8 min (140 atoms, 12 k-points) on 16 vCPUs, summing to 1.7 h.", "PBEsol+U single point (28 atoms, 20 k-points, spin-polarised): 19 s on 16 vCPUs (AMD EPYC).", "PBEsol+U relaxation, 2 runs (28 atoms, spin-polarised): 64 s (20 k-points, 7 steps) and 80 s (80 k-points, 2 steps) on 16 vCPUs.", "PBEsol+U single point with band energies, 3 runs (28 atoms, 80 k-points, spin-polarised): from 78 s (bands at 9 k-points) to 2.2 min (bands at 52 k-points) on 16 vCPUs (AMD EPYC), summing to 5.1 min.", "PBEsol+U DFPT permittivity and Born charges with their ground state (28 atoms, 40 k-points, further k-points of its own for the field's response, spin-polarised): 12 min on 16 vCPUs (AMD EPYC).", "phono3py and FourPhonon, phonon Boltzmann transport with three-phonon scattering and randomly sampled four-phonon processes, after a fit of force constants to given forces (28 atoms, 198 three-phonon q-points): 7.0 min on 16 vCPUs (Intel Xeon).", "Together these used 35 vCPU-hours."]}}